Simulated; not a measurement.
{"formula": "Cs3ZnBr5", "space_group": "I4/mcm", "property": "relaxed structure and formation energy", "method": {"name": "r²SCAN+rVV10", "program": "dft", "known_error": "On compounds with a large volume per atom in our tests, it missed measured formation enthalpies by 0.06 eV per atom and volumes by 1.7% on average. Its competing phases and elements may have used one too. Put on one zero, their energies agreed within 0.13 meV per atom in nine of ten, but about one magnetic run in fifty ended in another state."}, "notes": ["A learned potential took the relaxation's first steps, and DFT finished it. No distortion of lower symmetry was looked for, except any that an order of spins or orbitals brings, so the crystal may be unstable against one.", "The hull is built from a list of measured and predicted phases of these elements, in the same method. Most of those were relaxed by a learned potential and then loosely by DFT, which in a few left the potential's cell as it was.", "A label such as Cs1 counts that element's sites, in the structure's order.", "The formation energy is relative to bcc Cs, hcp Zn and solid Br₂.", "Our list of phases has no other structure of this formula, so none was compared.", "The gap of a halide in r²SCAN+rVV10 is typically 25 to 35% too narrow, by our tests."], "values": {"formation_energy_eV_per_atom": -1.768, "energy_above_hull_meV_per_atom": 0, "cohesive_energy_eV_per_atom": 3.04, "band_gap_eV": 4.38, "gap_is_direct": true, "least_direct_gap_eV": 4.38, "density_g_per_cm3": 4.23, "volume_Å3_per_atom": 37.66, "magnetic_order": "none", "dimensions_of_bonding": 3, "is_polar": false, "nearest_neighbours_Å": {"Zn–Br": 2.4, "Cs–Br": 3.54}, "neighbours": {"Cs1": "10 Br (2 at 3.77 and 8 at 3.90 Å)", "Cs2": "8 Br (2 at 3.54, 2 at 3.57 and 4 at 3.72 Å)", "Zn": "4 Br at 2.40 Å [ZnBr₄ tetrahedron]", "Br1": "6 Cs (4 at 3.57 and 2 at 3.77 Å)", "Br2": "1 Zn at 2.40 Å and 5 Cs (1 at 3.54, 2 at 3.72 and 2 at 3.90 Å)"}, "lowest_mixture_of_other_formulas": [{"formula": "Cs2ZnBr4", "space_group": "Pnma", "share_of_atoms": 0.778, "formation_energy_eV_per_atom": -1.683, "structure_is_from": "the Materials Project"}, {"formula": "CsBr", "space_group": "Pm-3m", "share_of_atoms": 0.222, "formation_energy_eV_per_atom": -2.06, "structure_is_from": "the Materials Project"}], "energy_above_that_mixture_meV_per_atom": -2}, "structure": {"cell": {"a": 9.485, "c": 15.068}, "sites": [["Cs", "4a", 0, 0, 0.25], ["Cs", "8h", 0.1578, 0.6578, 0], ["Zn", "4b", 0, 0.5, 0.25], ["Br", "4c", 0, 0, 0], ["Br", "16l", 0.145, 0.645, 0.3435]], "relaxed_in": "r²SCAN+rVV10", "before_relaxation": {"source": "a calculated one from the Materials Project", "space_group": "I4/mcm", "cell": {"a": 9.699, "c": 15.202}, "sites": [["Cs", "4a", 0, 0, 0.25], ["Cs", "8h", 0.1609, 0.6609, 0], ["Zn", "4b", 0, 0.5, 0.25], ["Br", "4c", 0, 0, 0], ["Br", "16l", 0.1414, 0.6414, 0.344]]}}, "notes_on_the_results": {"notes": ["The relaxed crystal is itself among the listed phases, one from the Materials Project, and the Materials Project or the COD lists a sample in its space group.", "No moments survive from a start with parallel spins.", "The band gap is direct, at Γ. The valence bands are as high at the zone-boundary point k = (0, 0, 1), to within 0.01 eV. Here k is in the reciprocal axes of the conventional cell."]}, "run_times": {"relaxation_and_ground_state": ["r²SCAN+rVV10 single point (18 atoms, 16 k-points, spin-polarised): 23 s on 4 vCPUs (AMD EPYC).", "r²SCAN+rVV10 relaxation, 2 runs (18 atoms): 9 s (75 k-points, 2 steps) and 10 s (16 k-points, 6 steps) on 16 vCPUs (AMD EPYC).", "r²SCAN+rVV10 single point with band energies, 3 runs (18 atoms, 16 k-points): from 8 s (bands at 12 k-points) to 12 s (bands at 32 k-points) on 16 vCPUs (AMD EPYC), summing to 30 s.", "Together these used 15 vCPU-minutes."]}}